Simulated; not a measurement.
{"formula": "Ca(OH)2", "space_group": "P-3m1", "property": "relaxed structure and ground state", "method": {"name": "r²SCAN+D4", "program": "dft", "in_general": "The crystal is relaxed with density functional theory in a plane-wave PAW code, using r²SCAN+D4, with spin. That is r²SCAN, a meta-GGA functional, with the D4 correction for dispersion forces. DFT starts from a learned potential's guess (PET-MAD or PET-OMat) where that lies near the starting structure, and from the starting structure too where the guess goes far. A few collinear magnetic orders are tried wherever a moment survives, and the relaxation keeps the starting symmetry unless such an order lowers it. All this is at 0 K, for perfectly ordered crystals, without zero-point energy, spin–orbit coupling or a Hubbard U. D4 adds an attraction between pairs of atoms, whose strength goes by their elements, their numbers of neighbours and their estimated charges, and a term for triples. For many elements the pairs' strength can change abruptly with the number of neighbours, which put steps of up to 40 meV per atom in the energies of their measured crystals as we scaled the cells. Such steps turned up with Be, Na, Mg, K, Ca, Cr, Mn, Fe, Co, Ni, Rb, Sr, Tc, Ru, Pd, In, Sn, Cs, Ba, Eu, Re, Os, Tl and Pb, though seldom with some of them. Smaller ones, of up to about 7 meV per atom, also turned up with some of the other elements, most often Mo and W."}, "notes": ["The dispersion term of r²SCAN+D4 can change abruptly with an atom's number of neighbours. As we scaled measured crystals' cells, this put steps of up to 25 meV per atom in the energies of some with Ca. We didn't check this crystal or its elements' references for such a step. One could make its cell and energy wrong."], "values": {"volume_Å3_per_atom": 10.6, "density_g_per_cm3": 2.32, "formation_energy_eV_per_atom": -2.042, "band_gap_eV": 4.96, "least_direct_gap_eV": 4.96, "magnetic_order": "none"}, "structure": {"cell": {"a": 3.574, "c": 4.794}, "sites": [["Ca", "1a", 0, 0, 0], ["O", "2d", "1/3", "2/3", 0.2384], ["H", "2d", "1/3", "2/3", 0.4391]], "relaxed_in": "r²SCAN+D4", "starting_structure": "a measured one from the Crystallography Open Database", "before_relaxation": {"space_group": "P-3m1", "cell": {"a": 3.589, "c": 4.911}, "sites": [["Ca", "1a", 0, 0, 0], ["O", "2d", "1/3", "2/3", 0.2341], ["H", "2d", "1/3", "2/3", 0.4285]]}}, "measured": ["Measured at an unlisted temperature: a = 3.589 Å and c = 4.911 Å (Acta Crystallographica B 49, 812, 1993; COD 1001769). The relaxed volume is 3.2% smaller. In the measured cell, the relaxed fractional coordinates put every atom within 0.06 Å of its measured place."], "notes_on_the_results": {"notes": ["Relaxed Ca(OH)₂: space group P-3m1, 5 atoms in the primitive cell, 10.60 Å³ per atom, 2.32 g/cm³", "Neighbours: Ca has 6 O at 2.36 Å [CaO₆ octahedron, angles 81 to 99°]. O has 1 H at 0.96 Å and 3 Ca at 2.36 Å. H has 1 O at 0.96 Å, and faces 3 O at 2.58 Å (O–H···O 127°). The shortest Ca–Ca distance is 3.57 Å.", "The strongest bonds, judged by their lengths, form layers, and the shortest contact between those is H–H at 2.14 Å. Between atoms other than H it is O–O at 3.25 Å.", "Formation energy: −2.042 eV per atom, from fcc Ca (space group Fm-3m), O₂ molecules and H₂ molecules.", "Magnetism: no moments survive from a start with parallel spins.", "Band gap (r²SCAN+D4): 4.96 eV, direct, at Γ."]}, "run_times": {"this_calculation": ["r²SCAN+D4 single point (5 atoms, 240 k-points, spin-polarised): 3 s on 4 vCPUs (Intel Xeon).", "r²SCAN+D4 relaxation, 2 runs (5 atoms): 5 s (864 k-points, 2 steps) and 8 s (240 k-points, 10 steps) on 4 vCPUs (Intel Xeon).", "r²SCAN+D4 single point with band energies, 2 runs (5 atoms, 240 k-points): 1 s (bands at 3 k-points) and 3 s (bands at 131 k-points) on 4 vCPUs (Intel Xeon).", "Together these used 80 vCPU-seconds."]}}